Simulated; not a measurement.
{"formula": "Cs3Sb2Br9", "space_group": "P-3m1", "property": "relaxed structure and ground state", "method": {"name": "revTPSS", "program": "VASP 6.6.1", "in_general": "The crystal is relaxed with density functional theory in VASP, a plane-wave PAW code, using revTPSS, a meta-GGA functional, with spin. DFT starts from a learned potential's guess (PET-MAD or PET-OMat) where that lies near the starting structure, and from the starting structure too where the guess goes far. A few collinear magnetic orders are tried wherever a moment survives, and the relaxation keeps the starting symmetry unless such an order lowers it. All this is at 0 K, for perfectly ordered crystals, without zero-point energy, spin–orbit coupling, a Hubbard U or long-range dispersion forces. VASP gives the energies, forces and stresses, and our own optimiser moves the atoms and the cell, with the stress corrected for the finite cutoff.", "caveats": ["In our tests this functional took one or more elements, which it isn't run on, to energies that seem too low by over 0.1 eV per atom. A compound could do the same."]}, "structure": {"cell": {"a": 8.079, "c": 9.846}, "sites": [["Cs", "1a", 0, 0, 0], ["Cs", "2d", "1/3", "2/3", 0.33], ["Sb", "2d", "1/3", "2/3", 0.8151], ["Br", "3e", 0.5, 0, 0], ["Br", "6i", 0.1739, 0.8261, 0.6657]], "relaxed_in": "revTPSS", "starting_structure": "a measured one from the Crystallography Open Database", "before_relaxation": {"space_group": "P-3m1", "cell": {"a": 7.93, "c": 9.716}, "sites": [["Cs", "1a", 0, 0, 0], ["Cs", "2d", "1/3", "2/3", 0.315], ["Sb", "2d", "1/3", "2/3", 0.82], ["Br", "3e", 0.5, 0, 0], ["Br", "6i", 0.163, 0.837, 0.655]]}}, "values": {"volume_Å3_per_atom": 39.75, "density_g_per_cm3": 4.06, "formation_energy_eV_per_atom": -1.255, "band_gap_eV": 2.08, "least_direct_gap_eV": 2.09, "magnetic_order": "none"}, "measured": ["Measured at an unlisted temperature: a = 7.930 Å and c = 9.716 Å (Izvestiya Akademii Nauk SSSR, Neorganicheskie Materialy 29, 410, 1993; COD 1537138). The relaxed volume is 5.2% larger. In the measured cell, the relaxed fractional coordinates put every atom within 0.19 Å of its measured place."], "notes_on_the_results": {"notes": ["Relaxed Cs₃Sb₂Br₉: space group P-3m1, 14 atoms in the primitive cell, 39.75 Å³ per atom, 4.06 g/cm³", "Neighbours: Cs1 has 12 Br (6 at 4.04 and 6 at 4.09 Å) [CsBr₁₂ cuboctahedron]. Cs2 has 12 Br (3 at 3.99, 3 at 4.00 and 6 at 4.04 Å) [CsBr₁₂ cuboctahedron]. Sb has 6 Br (3 at 2.67 and 3 at 2.96 Å). Br1 has 2 Sb at 2.96 Å (180° apart) and 4 Cs (2 at 4.00 and 2 at 4.04 Å). Br2 has 1 Sb at 2.67 Å and 4 Cs (1 at 3.99, 2 at 4.04 and 1 at 4.09 Å).", "DFT ends in this structure both from the starting structure and from a learned potential's guess.", "Formation energy: −1.255 eV per atom, from bcc Cs (space group Im-3m), rhombohedral Sb (space group R-3m) and solid Br₂ (space group Cmce).", "Magnetism: no moments survive from a start with parallel spins.", "Band gap (revTPSS): 2.08 eV, indirect, from Γ to a point near k = (0, 0.2, 0.4). The least direct gap is 2.09 eV, at Γ. Here k is in the reciprocal axes of the conventional cell."]}, "run_times": {"this_calculation": ["VASP, revTPSS single point, 2 runs (14 atoms, 18 k-points, spin-polarised, light settings): 7.9 to 69 min each on 4 vCPUs.", "The learned potential PET-OMat, finite-difference Hessian to precondition DFT's relaxation, 3 runs (14 atoms): 13 to 14 s each on 4 vCPUs (AMD EPYC), summing to 40 s.", "VASP, revTPSS relaxation, 2 runs (14 atoms, 3 steps): 4.1 min (18 k-points) and 4.7 min (36 k-points) on 16 vCPUs (AMD EPYC).", "VASP, revTPSS relaxation (14 atoms, 9 k-points, 5 steps): 11 min on 4 vCPUs (AMD EPYC).", "VASP, revTPSS single point with band energies (14 atoms, 18 k-points, bands at 70 k-points): 14 min on 16 vCPUs (Intel Xeon).", "Together these used 12 vCPU-hours."]}}